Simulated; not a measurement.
{"formula": "Ti2Rh5Al", "space_group": "Pbam", "property": "Bader charges", "method": {"name": "r²SCAN, with Bader's analysis of the density", "program": "our DFT code", "known_error": "In our tests on over 100 crystals, our DFT code's and VASP's mean charges of an element differed by 0.01 e in the median, and by about 0.3 e at most, in perchlorates, where our DFT code's match a calculation with all the electrons."}, "notes": ["Sites are numbered by element in the order of the structure's list, and are given only where an element's atoms differ by 0.05 e or more.", "A Bader charge is not an oxidation state: in a salt it's usually smaller, and in an alloy it also counts how the atoms share the space.", "Our own script averages the atoms' charges, and gives any maximum of the density on a bond between two like atoms of a non-metal or metalloid to those atoms.", "Electrons between the atoms, as in an electride, count as an atom's unless the density has a maximum there."], "values": {"mean_charges_e": {"Ti": 1.55, "Rh": -1.02, "Al": 1.98}, "charges_of_unlike_sites_e": {"Rh1": -0.96, "Rh2": -1.24, "Rh3": -0.82}, "mean_basin_volumes_Å3": {"Ti": 8.9, "Rh": 17.6, "Al": 5.4}}, "structure": {"cell": {"a": 5.338, "b": 10.499, "c": 3.977}, "sites": [["Ti", "4g", 0.177, 0.1394, 0], ["Rh", "2b", 0, 0, 0.5], ["Rh", "4g", 0.1893, 0.39, 0], ["Rh", "4h", 0.0763, 0.7442, 0.5], ["Al", "2d", 0, 0.5, 0.5]], "relaxed_in": "r²SCAN", "starting_structure": "a calculated one from the Alexandria database"}, "ground_state": {"method": "r²SCAN", "program": "our DFT code", "energy_above_hull_meV_per_atom": 0, "magnetic_order": "none"}, "run_times": {"this_property": ["Our DFT code, r²SCAN single point with Bader charges (16 atoms, 420 k-points): 20 s on 16 vCPUs (AMD EPYC)."]}}